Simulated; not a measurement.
{"formula": "Ge2P2S6", "space_group": "Pc", "property": "point defect", "of": {"defect": "interstitial H"}, "method": {"name": "DD-RSH-CAM supercell at one k-point, with the atoms held where r²SCAN+rVV10 left them after a search in PBEsol, and corrected for its size", "program": "VASP 6.6.1, with our DFT code for the band gap and the permittivities, and pydefect 0.10.1 for the correction", "known_error": "Hydrogen's levels were 0.13 eV from measured ones on average in eight semiconductors."}, "notes": ["Charges from +1 to −1 were calculated, in a supercell of 60 atoms whose images lie 9.8 Å apart. There, at one mean-value k-point, away from Γ, VASP relaxed 14 defect structures with PBEsol, and then, with r²SCAN+rVV10, the best at each charge that the defect held. A relaxation stops, often at its first step in the second functional, once it is predicted to gain under 4 meV more in the first or 8 meV in the second, and that gain is counted. One that runs out of steps may have up to 50 meV left. The size correction (after Kumagai and Oba) uses a static permittivity of 9 to 21 by axis.", "VASP then ran DD-RSH-CAM on four of the defect's structures and on the perfect cell, with the atoms held. Those are the states that were stable in r²SCAN or might become so, and the hybrid hasn't tested any other charge. The valence-band top is the perfect cell's highest level, moved by r²SCAN's step from its k-point to the true top, and the gap of 3.2 eV is DD-RSH-CAM's by our DFT code. DD-RSH-CAM's share of exact exchange falls from 100% at short range to 16% at long range, which is the inverse of the crystal's electronic permittivity, and is half way between at 0.4 Å.", "Only its likeliest places were calculated, so a lower one may have been missed. Only the nearest neighbours are listed, so longer bonds may be left out.", "The remaining notes are on the crystal's structure and ground state.", "The gap in r²SCAN+rVV10 is typically 20 to 30% too narrow, by our tests."], "structure": {"cell": {"a": 6.398, "b": 7.442, "c": 11.456, "beta": 123.29}, "sites": [["Ge", "2a", 0, 0.0947, 0], ["Ge", "2a", 0.4294, 0.3554, 0.4645], ["P", "2a", 0.8321, 0.1365, 0.2346], ["P", "2a", 0.8292, 0.3556, 0.3659], ["S", "2a", 0.0524, 0.4567, 0.8591], ["S", "2a", 0.2018, 0.0715, 0.3388], ["S", "2a", 0.4757, 0.4519, 0.276], ["S", "2a", 0.649, 0.0689, 0.7574], ["S", "2a", 0.6759, 0.2262, 0.0384], ["S", "2a", 0.9667, 0.2328, 0.5529]], "relaxed_in": "r²SCAN+rVV10", "starting_structure": "a guess, made by putting other elements into another crystal's structure, and relaxing or resizing it with learned potentials"}, "values": {"host_band_gap_eV": 3.21, "stable_charges": [1, -1], "transition_levels": [{"charges": "+1/-1", "above_valence_band_eV": 1.72, "below_conduction_band_eV": 1.48}]}, "ground_state": {"method": "r²SCAN+rVV10", "program": "our DFT code", "energy_above_hull_meV_per_atom": 19, "magnetic_order": "none"}, "notes_on_the_results": {"notes": ["As the Fermi level rises through the gap, the defect's charge goes from +1 to −1. (+1/−1) lies 1.72 eV above the valence-band top and 1.48 eV below the conduction-band bottom. It takes more than one electron at once (negative U), and there the charge 0 lies 0.33 eV higher.", "Counting from the valence-band top, the study from r²SCAN+rVV10's energies, in HSE06's gap of 2.9 eV, has (+1/−1) at 1.44 eV. That puts (+1/−1) 1.45 eV below HSE06's conduction-band bottom.", "At a charge of +1, it has 1 S at 1.38 Å. At a charge of −1, it has 1 P at 1.41 Å."]}, "run_times": {"this_property": ["Our DFT code, r²SCAN DFPT permittivity and Born charges with their ground state (20 atoms, 36 k-points, further k-points of its own for the field's response): 48 s on 16 vCPUs (Intel Xeon).", "Our DFT code, RPA@r²SCAN dielectric matrix at one q-point with its ground state (20 atoms, 2 k-points, 1,902 empty bands, 150 eV screening cutoff): 56 s on 16 vCPUs (AMD EPYC).", "Our DFT code, DD-RSH-CAM single point (20 atoms, 24 k-points): 3.1 min on 16 vCPUs (AMD EPYC).", "Our DFT code, DD-RSH-CAM's screened stand-in single point with band energies (20 atoms, 24 k-points, bands at 3 k-points): 6.8 min on 16 vCPUs (Intel Xeon).", "Our DFT code, r²SCAN single point (20 atoms, 24 k-points): 17 s on 4 vCPUs (AMD EPYC).", "Our DFT code, r²SCAN single point (20 atoms, 90 k-points): 13 s on 16 vCPUs (AMD EPYC).", "Our DFT code, r²SCAN single point with band energies, 2 runs (20 atoms, 24 k-points): 14 s (bands at 33 k-points) and 28 s (bands at 75 k-points) on 16 vCPUs (AMD EPYC).", "Our DFT code, r²SCAN single point with band energies (20 atoms, 24 k-points, bands at 9 k-points): 22 s on 4 vCPUs (AMD EPYC).", "Our DFT code, HSE06 single point with band energies (20 atoms, 24 k-points, bands at 3 k-points): 5.4 min on 16 vCPUs (AMD EPYC).", "Our DFT code, r²SCAN single point with band energies (20 atoms, 54 k-points, bands at 4 k-points): 7 s on 16 vCPUs (AMD EPYC).", "Our DFT code, r²SCAN DFPT Γ-point phonons, permittivity and Born charges with their ground state (20 atoms, 36 k-points, further k-points of its own for the field's response): 91 s on 16 vCPUs (AMD EPYC).", "pydefect, finite-size charge corrections, 41 runs: 2 to 6 s each on 4 vCPUs, summing to 2.4 min.", "Its runs, timed or not, include those on the perfect crystal, and the semilocal search for the defect's structures."]}}